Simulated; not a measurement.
{"formula": "BaC2S2O6F6", "space_group": "C2/c", "property": "one free layer's structure and bands, and the energy to peel it off the crystal", "method": {"name": "r²SCAN+rVV10, with HSE06 for the gap that is marked so", "program": "dft", "known_error": "In our tests its exfoliation energies lay within the wide scatter of measurements for three crystals and 35% under the one measurement for a fourth, the gaps of 11 monolayers were on average a fifth narrower than tunnelling spectra give on a substrate (which itself narrows them), and the ionisation energies of three dichalcogenides were within 0.15 eV of the usual values on a substrate, so that with the narrow gaps their affinities came out 0.4 to 0.6 eV too large, while wide-gap BN's ionisation energy was 1.5 eV too small. Those tests were all without HSE06."}, "notes": ["X lies along the layer's a, and Y along its b.", "The layer's values leave out spin–orbit coupling.", "The shortest contact between the crystal's layers is F–F.", "The layer was relaxed with about 14 Å of vacuum between its images, keeping its symmetry, and wasn't tested for distortions or unstable vibrations. Its cell is converged to about 0.3% by its stress, with any steps made between relaxations in fixed cells.", "The space group and the ground state are the bulk crystal's, as are the sizes of the errors in the later notes, though their warnings about the method hold for the layer too.", "The remaining notes are on the crystal's structure and ground state.", "The gap in r²SCAN+rVV10 is typically 20 to 30% too narrow, by our tests."], "caution": "Some of these results are doubtful; see the notes after them.", "values": {"exfoliation_energy_meV_per_Å2": 9.4, "exfoliation_energy_meV_per_atom": 13, "layer_band_gap_eV": 7.26, "layer_gap_is_direct": true, "layer_valence_top_at": "a point 0.1 of the way from Γ to X", "layer_conduction_bottom_at": "a point 0.1 of the way from Γ to X", "layer_band_gap_hse06_eV": 8.36, "layer_ionisation_energy_eV": 8.1, "layer_electron_affinity_eV": 0.84, "layer_magnetic_order": "none", "layer_thickness_between_outermost_nuclei_Å": 8.71, "layer_strain_when_freed_percent": {"least": 0.1, "greatest": 0.3}, "layer_spacing_in_the_crystal_Å": 10.22, "shortest_contact_between_layers_Å": 2.83}, "structure": {"free_layer": {"layer_group_in_its_standard_setting": "p2/b11", "cell": {"a": 4.768, "b": 9.545, "gamma": 90.0}, "columns": ["element", "x", "y", "height_Å"], "atoms": [["Ba", 0.0538, 0.75, 0.0], ["Ba", 0.9462, 0.25, 0.0], ["C", 0.3394, 0.55, -3.509], ["C", 0.6606, 0.05, -3.509], ["C", 0.3394, 0.95, 3.509], ["C", 0.6606, 0.45, 3.509], ["S", 0.4915, 0.5256, -1.829], ["S", 0.5085, 0.0256, -1.829], ["S", 0.4915, 0.9744, 1.829], ["S", 0.5085, 0.4744, 1.829], ["O", 0.2968, 0.9191, -1.981], ["O", 0.7032, 0.419, -1.981], ["O", 0.4066, 0.165, -1.466], ["O", 0.5935, 0.665, -1.466], ["O", 0.2482, 0.4866, -1.015], ["O", 0.7518, 0.9866, -1.015], ["O", 0.2482, 0.0134, 1.015], ["O", 0.7518, 0.5134, 1.015], ["O", 0.4066, 0.335, 1.466], ["O", 0.5935, 0.835, 1.466], ["O", 0.2968, 0.581, 1.981], ["O", 0.7032, 0.081, 1.981], ["F", 0.4677, 0.0965, -4.356], ["F", 0.5323, 0.5965, -4.356], ["F", 0.236, 0.4295, -3.952], ["F", 0.764, 0.9294, -3.952], ["F", 0.132, 0.6441, -3.427], ["F", 0.868, 0.1441, -3.427], ["F", 0.132, 0.8559, 3.427], ["F", 0.868, 0.3559, 3.427], ["F", 0.236, 0.0705, 3.952], ["F", 0.764, 0.5705, 3.952], ["F", 0.4677, 0.4035, 4.356], ["F", 0.5323, 0.9035, 4.356]], "relaxed_in": "r²SCAN+rVV10"}, "bulk_crystal": {"cell": {"a": 21.574, "b": 4.755, "c": 9.532, "beta": 108.65}, "sites": [["Ba", "4e", 0, 0.0568, 0.25], ["C", "8f", 0.1706, 0.3321, 0.5618], ["S", "8f", 0.0896, 0.4883, 0.5377], ["O", "8f", 0.05, 0.2455, 0.5509], ["O", "8f", 0.0695, 0.4091, 0.885], ["O", "8f", 0.0992, 0.3003, 0.1509], ["F", "8f", 0.1622, 0.1147, 0.4681], ["F", "8f", 0.1976, 0.2405, 0.6994], ["F", "8f", 0.2098, 0.4807, 0.0301]], "relaxed_in": "r²SCAN+rVV10", "starting_structure": "a measured one from the Crystallography Open Database"}}, "ground_state": {"method": "r²SCAN+rVV10", "program": "dft", "energy_above_hull_meV_per_atom": 118, "magnetic_order": "none"}, "notes_on_the_results": {"notes": ["Where the edges lie is less sure than the gap, since other valleys may come close.", "In HSE06, by the DFT code, at the same positions and without spin–orbit coupling, the layer's gap is 8.36 eV, direct or nearly so. The crystal's gap in HSE06 is 8.53 eV.", "The remaining notes are on the crystal's structure and ground state.", "The crystal's relaxation moved far from the starting structure."]}, "run_times": {"this_property": ["r²SCAN+rVV10 single point, 12 runs (34 atoms): from 9 s (15 k-points, cell with vacuum) to 15 s (45 k-points) on 16 vCPUs (AMD EPYC), summing to 2.6 min.", "r²SCAN+rVV10 relaxation in a fixed cell, 4 runs (34 atoms, 15 k-points, cell with vacuum): from 19 s (6 steps) to 29 s (8 steps) on 16 vCPUs (AMD EPYC), summing to 95 s.", "r²SCAN+rVV10 single point with band energies, 3 runs (34 atoms, 15 k-points, cell with vacuum): from 22 s (bands at 12 k-points) to 35 s (bands at 44 k-points) on 16 vCPUs (AMD EPYC), summing to 79 s.", "HSE06 single point with band energies (34 atoms, 6 k-points, bands at 2 k-points, cell with vacuum): 32 s on 32 vCPUs (AMD EPYC).", "HSE06 single point with band energies (34 atoms, 15 k-points, bands at 2 k-points): 35 s on 16 vCPUs (AMD EPYC).", "Together these used 1.9 vCPU-hours."]}}